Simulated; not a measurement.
{"formula": "Bi2W2O9", "space_group": "Pbcn", "property": "point defect", "of": {"defect": "interstitial H"}, "method": {"name": "DD-RSH-CAM supercell at one k-point, with the atoms held where r²SCAN left them after a search in PBEsol, and corrected for its size", "program": "VASP 6.6.1, with our DFT code for the band gap and the permittivities, and pydefect 0.10.1 for the correction", "known_error": "Hydrogen's levels were 0.13 eV from measured ones on average in eight semiconductors, though in wide gaps it came out deep where a shallow state is also seen."}, "notes": ["Charges from +1 to −1 were calculated, in a supercell of 208 atoms whose images lie 10.9 Å apart. There, at one mean-value k-point, away from Γ, VASP relaxed eleven defect structures with PBEsol, and then, with r²SCAN, the best at each charge that the defect held. A relaxation stops, often at its first step in the second functional, once it is predicted to gain under 4 meV more in the first or 8 meV in the second, and that gain is counted. One that runs out of steps may have up to 50 meV left. The size correction (after Kumagai and Oba) uses a static permittivity of 31 to 56 by axis.", "Only its likeliest places were calculated, so a lower one may have been missed. Only the nearest neighbours are listed, so longer bonds may be left out."], "caution": "Some of these results are doubtful; see the notes after them.", "values": {"host_band_gap_eV": 4.18, "stable_charges": null, "transition_levels": null}, "structure": {"cell": {"a": 23.836, "b": 5.436, "c": 5.458}, "sites": [["Bi", "8d", 0.1963, 0.2282, 0.1342], ["W", "8d", 0.0764, 0.2543, 0.6666], ["O", "4c", 0, 0.6911, 0.25], ["O", "8d", 0.0655, 0.0424, 0.4254], ["O", "8d", 0.0879, 0.4694, 0.9937], ["O", "8d", 0.1515, 0.1809, 0.7268], ["O", "8d", 0.2498, 0.012, 0.4141]], "relaxed_in": "r²SCAN", "starting_structure": "a measured one from the Crystallography Open Database"}, "ground_state": {"method": "r²SCAN", "program": "our DFT code", "energy_above_hull_meV_per_atom": 0, "magnetic_order": "none"}, "notes_on_the_results": {"notes": ["VASP then ran DD-RSH-CAM on three of the defect's structures and on the perfect cell, with the atoms held. Those are the states that were stable in r²SCAN or might become so, and the hybrid hasn't tested any other charge. The valence-band top is the perfect cell's highest level, moved by r²SCAN's step from its k-point to the true top, and the gap of 4.2 eV is DD-RSH-CAM's by our DFT code. These values leave out spin–orbit coupling, which narrows the ground state's gap by 0.09 eV. DD-RSH-CAM's share of exact exchange falls from 100% at short range to 18% at long range, which is the inverse of the crystal's electronic permittivity, and is half way between at 0.4 Å. Where a band edge is made of d levels whose shell isn't full, DD-RSH-CAM's gap can be far too wide: by 1 to 3 eV in the monoxides from MnO to NiO (Liu et al., 2020, J. Phys.: Condens. Matter 32, 015502). In our tests it is 0.7 eV too wide in TiO₂, whose shell is empty, and in LiCoO₂, whose cobalt has no moment, it is 6.5 eV where HSE06 gives 4.2.", "A charge of −1 isn't counted, since its last carriers may belong to the host, and stay near the defect only in so small a cell. But it may be a real state of the defect.", "As the Fermi level rises through the gap, the defect's charge seems to go from +1 to −1. (+1/−1) isn't settled: at a charge of 0, the search for a trapped electron found only one that has at most a quarter of its orbital on any one atom, and whose depth this method can't give. Such a carrier can still be a small polaron that one atom shares with its neighbours. By r²SCAN or r²SCAN+rVV10, with the self-interaction taken out, most that we examined had over two thirds of their orbital on seven atoms. Whatever that state's energy, the charges +1 and −1 cross 3.46 eV above the valence-band top and 0.72 eV below the conduction-band bottom, so the donor level is at least that deep. The charge of −1 may not be stable at all, since the state at a charge of 0 may lie lower.", "Counting from the valence-band top, the study from r²SCAN's energies, in HSE06's gap of 3.6 eV, has (+1/−1) unsettled at 3.32 eV. Not all of that study's levels are settled.", "At a charge of +1, it has 1 O at 0.97 Å. At a charge of −1, it has 1 O at 0.97 Å.", "In r²SCAN the lowest state at a charge of −1 came from the proton's own structure, and lies 0.53 eV below the best from the other starting structures. From +1 to that state the H stays bonded to O, and the highest filled orbital then has its largest share, 13%, on one W.", "The remaining notes are on the crystal's structure and ground state.", "The crystal's relaxation began in space group Pna2_1 with 52 atoms in the primitive cell, and ended within 0.03 Å of the higher symmetry of space group Pbcn.", "Without spin–orbit coupling, a wide gap in r²SCAN of an oxide of Bi is typically within about 10% of the measured edge of absorption."]}, "run_times": {"this_property": ["Our DFT code, r²SCAN DFPT permittivity and Born charges with their ground state (52 atoms, 24 k-points, further k-points of its own for the field's response): 2.2 min on 16 vCPUs (AMD EPYC).", "Our DFT code, RPA@r²SCAN dielectric matrix at one q-point with its ground state (52 atoms, 2 k-points, 2,950 empty bands, 100 eV screening cutoff): 4.1 min on 16 vCPUs (AMD EPYC).", "Our DFT code, DD-RSH-CAM single point (52 atoms, 18 k-points): 6.0 min on 32 vCPUs (AMD EPYC).", "Our DFT code, DD-RSH-CAM's screened stand-in single point with band energies (52 atoms, 18 k-points, bands at 4 k-points): 9.3 min on 32 vCPUs (AMD EPYC).", "Our DFT code, r²SCAN single point (52 atoms, 18 k-points): 45 s on 4 vCPUs (AMD EPYC).", "Our DFT code, r²SCAN single point (52 atoms, 50 k-points): 35 s on 16 vCPUs (AMD EPYC).", "Our DFT code, HSE06 single point with band energies (52 atoms, 18 k-points, bands at 4 k-points): 6.8 min on 32 vCPUs (AMD EPYC).", "Our DFT code, r²SCAN single point with band energies (52 atoms, 30 k-points, bands at 4 k-points): 36 s on 16 vCPUs (AMD EPYC).", "Our DFT code, r²SCAN DFPT Γ-point phonons, permittivity and Born charges with their ground state (52 atoms, 24 k-points, further k-points of its own for the field's response): 12 min on 16 vCPUs (AMD EPYC).", "pydefect, finite-size charge corrections, 18 runs: 3 to 5 s each on 4 vCPUs, summing to 72 s.", "Its runs, timed or not, include those on the perfect crystal, and the semilocal search for the defect's structures."]}}